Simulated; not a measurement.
{"formula": "La2ZnSe4", "space_group": "Fd-3m", "property": "spin–orbit splittings at the band edges", "method": {"name": "r²SCAN with spin–orbit coupling", "program": "dft", "known_error": "In our tests on 11 semiconductors with no atom heavier than tellurium, r²SCAN's split-off energies were typically 5% under the measured ones (in Carrier and Wei, arXiv:cond-mat/0403409), while its gaps are usually too narrow, and its spin splittings have had only one test against measurement (Sakano et al., arXiv:1205.3005)."}, "notes": ["The bands, and so the gap, were made self-consistent with spin–orbit coupling, with no atom moved.", "The crystal has an inversion, which with time reversal keeps every level twofold, so no band's spins are split."], "caution": "The crystal's structure or ground state is in some doubt; see the notes after the results.", "structure": {"origin_choice": 2, "cell": {"a": 11.884}, "sites": [["La", "16c", 0, 0, 0], ["Zn", "8b", 0.375, 0.375, 0.375], ["Se", "32e", 0.2525, 0.2525, 0.2525]], "relaxed_in": "r²SCAN+rVV10", "starting_structure": "a guess, made by putting other elements into a known structure and scaling its cell"}, "values": {"r²SCAN_gap_without_the_coupling_eV": 0.67, "r²SCAN_gap_with_the_coupling_eV": 0.56, "valence_top_at": "Γ", "conduction_bottom_at": "Γ", "valence_split_off_energy_eV": 0.35, "valence_spin_splitting_meV": 0, "valence_spin_splitting_coefficient_α_eV_Å": 0, "conduction_spin_splitting_meV": 0, "conduction_spin_splitting_coefficient_α_eV_Å": 0}, "measured": ["Measured on ZnLa2Se4 (phase not stated): band gap 1.86 eV."], "ground_state": {"method": "r²SCAN+rVV10", "program": "dft", "energy_above_hull_meV_per_atom": 192, "magnetic_order": "none"}, "notes_on_the_results": {"notes": ["Without the coupling, the valence edge at Γ is a threefold level. With it, the edge there is fourfold, counting spins, and a twofold level lies 350 meV lower, which is the split-off energy.", "Without the coupling, the conduction edge isn't a threefold level that lies clear of the other bands, so it gets no split-off energy.", "The remaining notes are on the crystal's structure and ground state.", "At its size, the gap in r²SCAN+rVV10 is typically 20 to 40% too narrow, by our tests, and can be under half the real one."]}, "run_times": {"this_property": ["r²SCAN single point, 2 runs (14 atoms): 12 s (3×3×3 k-mesh) and 13 s (5×5×5 k-mesh) on 4 vCPUs (AMD EPYC).", "r²SCAN single point with band energies, 2 runs (14 atoms, 4×4×4 k-mesh): 14 s (bands at 2 k-points) and 25 s (bands at 32 k-points) on 4 vCPUs (AMD EPYC).", "r²SCAN+SOC single point with band energies (14 atoms, 4×4×4 k-mesh, with a search for the band edges over many further k-points): 28 s on 16 vCPUs (AMD EPYC).", "Together these used 12 vCPU-minutes."]}}